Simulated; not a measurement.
{"formula": "Cu(O2)F2", "space_group": "C2/m", "property": "effective masses", "method": {"name": "r²SCAN+rVV10 without spin–orbit coupling or phonons, as the bare bands' conductivity masses, averaged over each edge's carriers at 300 K", "program": "The DFT code and BoltzTraP2 26.3.1"}, "notes": ["The layers lie in the ab plane.", "A carrier's mass is the harmonic mean over directions.", "The distance to the next band is the least at one k-point, among the states within 0.1 eV of the edge.", "The masses are averaged over magnetic domains.", "A density-of-states mass is that of one band with both spins which would hold as many carriers.", "The moments are held in their order, which a real crystal may have lost at 300 K. Another order, even of nearly the same energy, can halve or double a heavy mass.", "Values are capped at 50 mₑ. A heavier mass is only rough, and the interpolation's noise can make it far too light.", "The remaining notes are on the crystal's structure and ground state.", "Without a U, the gap in r²SCAN+rVV10 of a compound with moments on an open d shell can be several times too narrow.", "r²SCAN+rVV10 can choose the wrong magnetic order, or give one to a crystal that really has none."], "caution": "Some of these results are doubtful; see the notes after them.", "values": {"electron_mass_mₑ": 19, "electron_masses_by_direction_mₑ": {"along b": 7.3, "at 6° from the normal to the bc plane": "over 50", "at 6° from c": "over 50"}, "electron_mass_within_layers_mₑ": 13, "electron_density_of_states_mass_mₑ": 20, "effective_density_of_conduction_states_at_300_K_per_cm3": 2.3e+21, "distance_to_the_next_conduction_band_of_its_spin_eV": 0.0, "distance_to_the_conduction_bottom_of_the_other_spin_eV": 1.55, "hole_mass_mₑ": 12, "hole_masses_by_direction_mₑ": {"along a": 5.3, "along b": 19, "normal to the ab plane": "over 50"}, "hole_mass_within_layers_mₑ": 8.3, "hole_density_of_states_mass_mₑ": 11, "effective_density_of_valence_states_at_300_K_per_cm3": 9.7e+20, "distance_to_the_next_valence_band_of_its_spin_eV": 0.1, "distance_to_the_valence_top_of_the_other_spin_eV": 0.02}, "structure": {"cell": {"a": 6.137, "b": 2.875, "c": 7.401, "beta": 92.64}, "sites": [["Cu", "2a", 0, 0, 0], ["O", "4i", 0.0603, 0, 0.5666], ["F", "4i", 0.3562, 0, 0.8732]], "relaxed_in": "r²SCAN+rVV10", "starting_structure": "a calculated one from the Alexandria database"}, "ground_state": {"method": "r²SCAN+rVV10", "program": "dft", "energy_above_hull_meV_per_atom": 54, "magnetic_order": "ferrimagnetic", "kind_of_order_is_decided_in_this_method": false}, "notes_on_the_results": {"notes": ["Electrons: 7.31 mₑ along b, 70 at 6° from the normal to the bc plane and 320 at 6° from c, with a harmonic mean of 19.5. Within the layers the mass runs from 7.31 mₑ along b to 71 along a, with a harmonic mean of 13.3, or 12.8 with the heavier counted as 50. Their density-of-states mass, that of one band with both spins which would hold as many carriers as all their valleys do, is 20.2 mₑ. At the edge's own wavevector, the next band of its spin lies 0.17 eV higher. Among the states within 0.1 eV of the edge, that vertical distance falls to zero. The other spin's edge lies about 1.55 eV higher.", "Holes: 5.28 mₑ along a, 19.2 along b and 160 normal to the ab plane, with a harmonic mean of 12.1. Within the layers the mass runs from 5.28 mₑ along a to 19.2 along b, with a harmonic mean of 8.29. Their density-of-states mass, that of one band with both spins which would hold as many carriers as all their valleys do, is 11.4 mₑ. At the edge's own wavevector, the next band of its spin lies 0.19 eV lower. Among the states within 0.1 eV of the edge, that vertical distance falls to about 0.10 eV. The other spin's edge lies about 0.02 eV lower.", "The gap of these bands, 1.27 eV, is well under HSE06's, 3.79, but HSE06 can overstate the gaps of such compounds, so either may be the nearer.", "The magnetic cell is twice as large as the crystal's primitive cell. That folds the bands, so the next band can be the same one, brought from another wavevector.", "The remaining notes are on the crystal's structure and ground state.", "The magnetic order is undecided, since the orders that were compared may have ended in different structures or states.", "In its magnetic order, a distortion strains the crystal by up to 0.4% and shifts atoms by up to 0.02 Å, which is averaged out in the structure that is given."], "on_the_method": {"known_error": "We have no test on magnets or on bands as narrow as its electrons' and holes', whose masses depend strongly on the functional, and whose real carriers often hop as small polarons."}}, "run_times": {"this_property": ["r²SCAN+rVV10 single point with band energies, 6 runs (10 atoms, 324 k-points, spin-polarised): from 77 s (bands at 271 k-points) to 2.3 min (bands at 211 k-points) on 4 vCPUs (Intel Xeon), summing to 10 min.", "BoltzTraP2, band interpolation and Boltzmann transport (10 atoms, 8 bands, 748 irreducible k-points): 24 s on 4 vCPUs (AMD EPYC).", "Together these used 43 vCPU-minutes."]}}